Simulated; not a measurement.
{"formula": "V3Fe3Al2", "space_group": "R3m", "property": "magnetocrystalline anisotropy and orbital moments", "method": {"name": "r²SCAN with spin–orbit coupling, by second variation with a local stand-in for r²SCAN's exchange–correlation kernel in the spins' response", "program": "dft", "known_error": "Our tests hardly cover such a crystal, and so don't give its error."}, "notes": ["Orbital moments are means over a site's atoms, within atomic spheres, in second variation, and positive where parallel to the atom's spin.", "The finest k-mesh has 4,000 points, with 64 empty bands and a smearing of 0.1 eV.", "The anisotropy is for 0 K, and includes the dipolar energy. We haven't tested the orbital moments against measurements.", "An element's sites are numbered as they come in the structure.", "The remaining notes are on the crystal's structure and ground state.", "r²SCAN puts the magnetic metals Cr, Fe and Co too low in energy beside many of their compounds, so one that has been made can seem unstable, most of all where that element is among its competing phases.", "r²SCAN can give a metal moments that are too large, or that the real one lacks, and can choose the wrong order.", "r²SCAN's large moments on V made several metals' volumes over 5% too large in our tests."], "caution": "Some of these results are doubtful; see the notes after them.", "values": {"anisotropy_constant_MJ_per_m3": -0.011, "anisotropy_energy_meV_per_magnetic_atom": -0.0023, "easy_plane_at_right_angles_to": "c", "direction_is_clear_of_the_known_error": false, "spin_magnetisation_T": 0.36, "orbital_moments_μB": {"spins along c": {"V1": -0.006, "V2": -0.007, "V3": -0.009, "Fe1": -0.003, "Fe2": 0.014, "Fe3": 0.016}, "spins along a": {"V1": -0.007, "V2": -0.006, "V3": -0.008, "Fe1": -0.002, "Fe2": 0.016, "Fe3": 0.015}}}, "structure": {"cell": {"a": 4.079, "c": 20.116}, "sites": [["V", "3a", 0, 0, 0], ["V", "3a", 0, 0, 0.1275], ["V", "3a", 0, 0, 0.5048], ["Fe", "3a", 0, 0, 0.3764], ["Fe", "3a", 0, 0, 0.6265], ["Fe", "3a", 0, 0, 0.8769], ["Al", "3a", 0, 0, 0.2552], ["Al", "3a", 0, 0, 0.7474]], "relaxed_in": "r²SCAN", "starting_structure": "a calculated one from the Alexandria database"}, "ground_state": {"method": "r²SCAN", "program": "dft", "energy_above_hull_meV_per_atom": 54, "magnetic_order": "ferrimagnetic"}, "notes_on_the_results": {"notes": ["These values may be far off, even in sign, since it is an insulator whose V has 0 of one spin's d orbitals, and none of the other's, over 80% full.", "Spin–orbit coupling is added to the collinear state by second variation. In r²SCAN the spin moments within atomic spheres are V1 −0.38, V2 1.73, V3 −0.30, Fe1 0.08, Fe2 0.77, Fe3 0.93 μB. The magnetic atoms are taken to be those of V2, Fe2 and Fe3.", "The spins come out lying in the plane at right angles to c. Along c they cost 0.0023 meV per magnetic atom more, so K = −0.0114 MJ/m³, to within about 0.0024 from the k-points and their smearing. K is less than semilocal functionals usually miss by in an insulator, so which direction is easier isn't settled.", "In meV per magnetic atom, the energy along a less that along c is made of +0.0004 from spin–orbit coupling in second variation and −0.0027 from the dipolar fields of every atom's moment, an anion's too (without a sample's shape). Half the change in each element's spin–orbit energy is V −0.0058, Fe +0.0063, Al −0.0001. That splits what two elements cause together equally between them, and would add up to the first part if second order were exact.", "The anisotropy field 2|K|/M would be 0.080 T, but no field, magnetic hardness or energy product is given as a value, since K's sign isn't settled.", "The elements' parts nearly cancel, so second variation may be far off a self-consistent result."]}, "run_times": {"this_property": ["r²SCAN single point with force-theorem magnetic anisotropy (8 atoms, 500 k-points, spin-polarised): 4.9 min on 4 vCPUs (Intel Xeon).", "r²SCAN single point with force-theorem magnetic anisotropy (8 atoms, 500 k-points, 4,000-point k-mesh for the non-self-consistent bands, spin-polarised): 76 s on 16 vCPUs (AMD EPYC).", "pymatgen, Ewald sums of magnetic dipoles: 1 s on 4 vCPUs (AMD EPYC).", "Together these used 40 vCPU-minutes."]}}